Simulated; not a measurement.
{"formula": "Sn5Sb4Te", "space_group": "Immm", "property": "Mössbauer parameters", "of": {"nucleus": "119Sn"}, "method": {"name": "r²SCAN+rVV10", "program": "dft", "known_error": "In our tests its isomer shifts missed 27 measured ones by 0.12 mm/s on average, and its splittings were typically a quarter off, and too large for tin(II)."}, "notes": ["The parameters are for atoms at rest. Velocities are for the γ ray of 23.87 keV. The splitting has the sign of eQVzz, for the excited level's tabulated quadrupole moment Q of −132 mb (Stone, IAEA, INDC(NDS)-0833, 2021). A site's number counts its element's sites in the structure's order.", "The isomer shift is against CaSnO₃ or SnO₂, from the density at the nucleus by a straight line that is fitted to the measured shifts of 27 sites. How well it ranks similar crystals hasn't been tested.", "Spin–orbit coupling is left out, which can move the gradients at and beside Sn, Sb and Te. In our tests it moved some heavy elements' by next to nothing, and Bi's in Bi₂Se₃ by over half."], "structure": {"cell": {"a": 4.31, "b": 6.112, "c": 21.938}, "sites": [["Sn", "2a", 0, 0, 0], ["Sn", "4i", 0, 0, 0.1979], ["Sn", "4i", 0, 0, 0.3948], ["Sb", "4j", 0.5, 0, 0.0986], ["Sb", "4j", 0.5, 0, 0.2978], ["Te", "2d", 0.5, 0, 0.5]], "relaxed_in": "r²SCAN+rVV10", "starting_structure": "a calculated one from the Alexandria database"}, "values": {"sites": {"Sn1": {"isomer_shift_mm_per_s": 2.69, "quadrupole_splitting_mm_per_s": -0.86, "Vzz_1e21_V_per_m2": 10.3, "asymmetry": 0.05, "Vzz_axis": "along b (towards a neighbouring Te)"}, "Sn2": {"isomer_shift_mm_per_s": 2.57, "quadrupole_splitting_mm_per_s": 0.13, "Vzz_1e21_V_per_m2": -1.53, "asymmetry": 0.1, "Vzz_axis": "along b (towards a neighbouring Sb)"}, "Sn3": {"isomer_shift_mm_per_s": 2.71, "quadrupole_splitting_mm_per_s": 0.34, "Vzz_1e21_V_per_m2": -3.9, "asymmetry": 0.55, "Vzz_axis": "along b (towards a neighbouring Sb)"}}, "mean_isomer_shift_mm_per_s": 2.65}, "ground_state": {"method": "r²SCAN+rVV10", "program": "dft", "energy_above_hull_meV_per_atom": 18, "magnetic_order": "none"}, "notes_on_the_results": {"notes": ["At Sn2, a coarser mesh of k-points changes the quadrupole splitting by 0.02 mm/s.", "At Sn3, a coarser mesh of k-points changes the quadrupole splitting by 0.02 mm/s.", "By Löwdin's projections, Sn1's valence shell holds 1.66 s and 2.26 p electrons, of which the p orbital along the axis of Vzz holds 0.68 electrons, and the two across it 0.79 each on average; Sn2's valence shell holds 1.62 s and 2.32 p electrons, of which the p orbital along the axis of Vzz holds 0.78 electrons, and the two across it 0.77 each on average; Sn3's valence shell holds 1.67 s and 2.26 p electrons, of which the p orbital along the axis of Vzz holds 0.78 electrons, and the two across it 0.74 each on average. These counts move charge from anions to cations, so they compare only between sites with like neighbours, and to about 0.03 electron. In our tests an imbalance of under 0.2 electron followed the gradient poorly. In a few test crystals an s electron was worth about +3.6 mm/s of shift, and a p electron −0.4."]}, "run_times": {"this_property": ["r²SCAN+rVV10 single point with electric field gradients, 2 runs (10 atoms): 18 s (675 k-points) and 29 s (1,620 k-points) on 16 vCPUs (AMD EPYC).", "r²SCAN+rVV10 single point (10 atoms, 336 k-points): 15 s on 16 vCPUs (AMD EPYC).", "Together these used 17 vCPU-minutes."]}}